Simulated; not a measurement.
{"material": "BeO with Zn on 25% of the cation sites, stress-free", "series": ["BeO with n Zn on cation sites, in a cell of 48 formula units, stress-free: the number n changes"], "method": "Plane-wave PAW DFT in our DFT code, with static nuclei, in a neutral periodic cell of 48 formula units, Be36Zn12O48. Structures were searched with the learned potential PET-MAD, which also proposed the steps, and relaxed on r²SCAN+rVV10's forces at the k-point (¼, ¼, ¼). Values in r²SCAN, PBEsol and LDA are each relaxed again in that functional, on its own lattice, and HSE06's are single points on the r²SCAN+rVV10 structures. Energies, gaps and charges are taken on four k-points that include Γ, after a search for lower electronic states, which also tries spin in the main method, and in the others if the gap is narrow. A gap is between the last filled and the first empty level there, a defect's included. The smooth cutoff is centred at 570 eV, or 510 eV in HSE06. The cell's size and c/a are free, and it keeps its hexagonal or cubic shape. The cations are in one fixed quasi-random arrangement. Coordinations are Hoppe's effective ones, with their weighted bond lengths. The layered structure is the wurtzite's own cell, relaxed with each column's mean buckling held at zero, so it needn't be a minimum. Rock salt and zinc blende have a quasi-random arrangement of their own. Two cells' levels are lined up by the mean electrostatic potential at their O atoms. There is no vibrational, surface or interface energy.", "known_errors": ["The checks against measurements give mean differences, for r²SCAN+rVV10 unless another method is named. Our marks were set beforehand. A value's is in brackets, and changes between compositions or stresses have to be within 50% of their size, with 80% going the right way.", "The lattice constant a, against AlScN and GaScN films: 0.8% off on 13 values (mark 1%); the changes are 31% off; 9 of 9 go the right way. This met our marks.", "The ratio c/a, against AlScN, AlBN, GaScN and ZnMgO films: 0.9% off on 20 values (mark 1.5%); the changes are 33% off; 12 of 12 go the right way. This met our marks.", "The HSE06 gap, against AlScN, AlBN, AlYN and ZnMgO films: 12% off on 13 values (mark 10%); the changes are 39% off; 7 of 8 go the right way. This missed our marks.", "The dopant's share past which rock salt is lower than wurtzite, against where it first appears in films: 33% off on 4 values (mark 25%). This missed our marks. It's 49% against 35 to 40% in AlScN, 37% against 58% in ZnMgO, and 19% against 30% in AlCrN.", "Other dopants weren't checked, nor the effects of vacancies or strain.", "VASP's r²SCAN+rVV10 differs by 1% on 7 energies (of 339 meV per formula unit on average).", "In undoped crystals, on 33 energies (of 350 meV per formula unit on average), the differences from the RPA are 3% for r²SCAN+rVV10, 5% for r²SCAN, 9% for PBEsol, 6% for LDA and 4% for HSE06.", "A doped cell's stress-free phases are searched twice, the second time harder. So a lower form may remain.", "Another quasi-random arrangement of the dopants changed 36 energies between phases by 5% on average, and 27 meV per formula unit at most."], "energy_over_the_wurtzite_phase_meV_per_formula_unit": {"layered hexagonal (held flat)": {"r²SCAN+rVV10": 264.3, "r²SCAN": 245.2, "PBEsol": 262.0, "LDA": 290.3, "HSE06": 237.7, "methods_agree_on_the_sign": "yes"}, "zinc blende": {"r²SCAN+rVV10": 16.3, "r²SCAN": 16.9, "PBEsol": 13.5, "LDA": 12.2, "HSE06": 20.5, "methods_agree_on_the_sign": "yes"}}, "lowest_of_these": {"r²SCAN+rVV10": "wurtzite", "r²SCAN": "wurtzite", "PBEsol": "wurtzite", "LDA": "wurtzite", "HSE06": "wurtzite"}, "changes": {"from": "BeO, stress-free", "the layered hexagonal (held flat) phase's energy over the wurtzite phase's, in meV per formula unit": {"r²SCAN+rVV10": -26.3, "r²SCAN": -19.8, "PBEsol": -35.5, "LDA": -44.8, "HSE06": -21.7, "methods_agree_on_the_sign": "yes"}, "the zinc blende phase's energy over the wurtzite phase's, in meV per formula unit": {"r²SCAN+rVV10": 2.7, "r²SCAN": 2.7, "PBEsol": 0.1, "LDA": -0.1, "HSE06": 4.7, "methods_agree_on_the_sign": "too close to tell"}, "the wurtzite phase's gap, in eV": {"r²SCAN+rVV10": -3.95, "r²SCAN": -3.94, "PBEsol": -3.6, "LDA": -3.81, "HSE06": -3.68, "methods_agree_on_the_sign": "yes"}, "the wurtzite phase's last filled and first empty levels, in eV": {"HSE06": [0.58, -3.09]}}, "phases": {"wurtzite": {"search": "PET-MAD relaxed 51 starts, of which 51 kept this phase, and r²SCAN+rVV10 refined 2.", "r²SCAN+rVV10": {"a_A": 2.825, "c_A": 4.573, "c_over_a": 1.619, "mean_u": 0.3786, "least_and_most_buckling_of_a_column_A": [0.33, 0.67], "volume_per_cation_site_A3": 15.8, "by_element": {"Be": {"coordination": 3.9, "bond_A": 1.665, "bader_charge_e": 1.76}, "Zn": {"coordination": 4.0, "bond_A": 1.924, "bader_charge_e": 1.29}, "O": {"coordination": 3.5, "bond_A": 1.69, "bader_charge_e": -1.64}}}, "r²SCAN": {"a_A": 2.83, "c_A": 4.581}, "PBEsol": {"a_A": 2.828, "c_A": 4.583}, "LDA": {"a_A": 2.798, "c_A": 4.537}, "gap_eV": {"r²SCAN+rVV10": 4.6, "r²SCAN": 4.62, "PBEsol": 3.92, "LDA": 4.13, "HSE06": 5.94}}, "layered hexagonal (held flat)": {"r²SCAN+rVV10": {"a_A": 2.843, "c_A": 5.019, "c_over_a": 1.765, "mean_u": 0.5, "least_and_most_buckling_of_a_column_A": [0.0, 0.0], "volume_per_cation_site_A3": 17.57, "by_element": {"Be": {"coordination": 3.0, "bond_A": 1.576, "bader_charge_e": 1.76}, "Zn": {"coordination": 3.3, "bond_A": 1.883, "bader_charge_e": 1.3}, "O": {"coordination": 2.5, "bond_A": 1.593, "bader_charge_e": -1.65}}}, "r²SCAN": {"a_A": 2.837, "c_A": 5.207}, "PBEsol": {"a_A": 2.854, "c_A": 4.964}, "LDA": {"a_A": 2.837, "c_A": 4.773}, "gap_eV": {"r²SCAN+rVV10": 3.97, "r²SCAN": 3.88, "PBEsol": 3.41, "LDA": 3.7, "HSE06": 5.34}, "last_filled_and_first_empty_levels'_shifts_from_the_wurtzite_phase_eV": {"HSE06": [0.2, -0.41]}}, "rock salt": {"search": "PET-MAD relaxed 27 starts, of which 0 kept this phase, and r²SCAN+rVV10 refined 2.", "not_found": "In r²SCAN+rVV10 it distorted past our own limit of 0.40 Å rms. It ended 0.84 Å rms from that lattice's sites. That end lies at +467.6 meV per formula unit from the wurtzite phase."}, "zinc blende": {"search": "PET-MAD relaxed 51 starts, of which 51 kept this phase, and r²SCAN+rVV10 refined 2.", "r²SCAN+rVV10": {"a_A": 3.981, "volume_per_cation_site_A3": 15.78, "by_element": {"Be": {"coordination": 3.9, "bond_A": 1.665, "bader_charge_e": 1.76}, "Zn": {"coordination": 4.0, "bond_A": 1.918, "bader_charge_e": 1.27}, "O": {"coordination": 3.5, "bond_A": 1.688, "bader_charge_e": -1.64}}}, "r²SCAN": {"a_A": 3.989}, "PBEsol": {"a_A": 3.987}, "LDA": {"a_A": 3.945}, "gap_eV": {"r²SCAN+rVV10": 4.43, "r²SCAN": 4.45, "PBEsol": 3.77, "LDA": 3.98, "HSE06": 5.74}, "last_filled_and_first_empty_levels'_shifts_from_the_wurtzite_phase_eV": {"HSE06": [0.0, -0.2]}}}, "r²SCAN+rVV10_structure_of_the_wurtzite_phase": {"cell_A": [[8.474, 0.0, 0.0], [0.0, 9.784, 0.0], [0.0, 0.0, 9.145]], "fractional_positions": {"Be": "0.9975 0.0043 0.9922; 0.1537 0.2551 0.0030; 0.9961 0.1615 0.2455; 0.1597 0.4125 0.2445; 0.9907 0.0022 0.4998; 0.1476 0.2564 0.4945; 0.9912 0.1695 0.7454; 0.1488 0.4149 0.7527; 0.9974 0.4998 0.9936; 0.0024 0.6745 0.2529; 0.1532 0.9225 0.2619; 0.9924 0.4998 0.5036; 0.1514 0.7570 0.5040; 0.9882 0.6651 0.7443; 0.1531 0.9180 0.7452; 0.3271 0.1748 0.2632; 0.5044 0.4060 0.2549; 0.5131 0.2496 0.4921; 0.3329 0.4943 0.0073; 0.5081 0.7469 0.9974; 0.5096 0.9222 0.2619; 0.5136 0.7537 0.5102; 0.5083 0.9093 0.7456; 0.8372 0.2488 0.9905; 0.6728 0.1595 0.2613; 0.6783 0.9957 0.5007; 0.8345 0.2488 0.5039; 0.6785 0.1616 0.7369; 0.8378 0.4184 0.7493; 0.6656 0.5037 0.9974; 0.8383 0.7478 0.9918; 0.8418 0.9188 0.2527; 0.6788 0.5015 0.5090; 0.8352 0.7501 0.5049; 0.6798 0.6712 0.7502; 0.8397 0.9153 0.7443", "Zn": "0.1542 0.7499 0.0000; 0.3328 0.9961 0.0142; 0.5083 0.2513 0.0104; 0.3341 0.0002 0.4905; 0.3230 0.1648 0.7406; 0.5057 0.4125 0.7453; 0.3380 0.6666 0.2512; 0.3274 0.4958 0.4890; 0.3300 0.6732 0.7503; 0.6740 0.9958 0.0013; 0.8413 0.4125 0.2484; 0.6725 0.6703 0.2500", "O": "0.0004 0.0031 0.1849; 0.1562 0.2494 0.1890; 0.9934 0.1646 0.4333; 0.1344 0.4115 0.4246; 0.9957 0.0072 0.6825; 0.1363 0.2597 0.6771; 0.9965 0.1694 0.9336; 0.1592 0.4173 0.9402; 0.0196 0.5168 0.1763; 0.1508 0.7670 0.2087; 0.9943 0.6636 0.4393; 0.1372 0.9134 0.4389; 0.9961 0.5020 0.6880; 0.1364 0.7592 0.6855; 0.9782 0.6519 0.9238; 0.1460 0.9301 0.9220; 0.3309 0.0060 0.2276; 0.5035 0.2406 0.2188; 0.3260 0.1958 0.4417; 0.5276 0.4127 0.4377; 0.3327 0.9707 0.6995; 0.5222 0.2319 0.6680; 0.3101 0.1819 0.9492; 0.4997 0.4367 0.9504; 0.3336 0.4737 0.1949; 0.5033 0.7801 0.1735; 0.3341 0.6947 0.4647; 0.5283 0.9073 0.4387; 0.3046 0.4847 0.6963; 0.5266 0.7533 0.6868; 0.3491 0.6554 0.9647; 0.5002 0.8958 0.9211; 0.6717 0.0000 0.2105; 0.8304 0.2275 0.1769; 0.6760 0.1621 0.4408; 0.8334 0.4149 0.4587; 0.6746 0.9964 0.6865; 0.8336 0.2514 0.6851; 0.6865 0.1744 0.9151; 0.8327 0.4147 0.9396; 0.6475 0.4888 0.1753; 0.8549 0.7627 0.1775; 0.6715 0.6639 0.4583; 0.8362 0.9132 0.4390; 0.6902 0.5118 0.6891; 0.8353 0.7535 0.6860; 0.6723 0.6678 0.9404; 0.8549 0.9049 0.9255"}}, "run_times": ["one phase's search with PET-MAD, and its r²SCAN+rVV10 relaxations in our DFT code, 6 runs (96 atoms): 74 to 795 s each on 8 vCPUs (AMD EPYC, AMD EPYC 9755, Intel Xeon).", "one route's r²SCAN+rVV10 relaxations and elastic bands in our DFT code, with starts and steps from PET-MAD (96 atoms): 687 s on 8 vCPUs (AMD EPYC 9755).", "r²SCAN+rVV10 single points in our DFT code, with a search for lower electronic states and Bader charges (96 atoms): 293 s on 8 vCPUs (AMD EPYC 9755).", "the phases, bands and saddle relaxed again in r²SCAN, in our DFT code, with steps from PET-MAD (96 atoms): 497 s on 8 vCPUs (AMD EPYC 9755).", "r²SCAN single points in our DFT code, with a search for lower electronic states (96 atoms): 56 s on 8 vCPUs (AMD EPYC 9755).", "the phases, bands and saddle relaxed again in PBEsol, in our DFT code, with steps from PET-MAD (96 atoms): 370 s on 8 vCPUs (AMD EPYC 9755).", "PBEsol single points in our DFT code, with a search for lower electronic states (96 atoms): 36 s on 8 vCPUs (AMD EPYC 9755).", "the phases, bands and saddle relaxed again in LDA, in our DFT code, with steps from PET-MAD (96 atoms): 476 s on 8 vCPUs (AMD EPYC 9755).", "LDA single points in our DFT code, with a search for lower electronic states (96 atoms): 32 s on 8 vCPUs (AMD EPYC 9755).", "HSE06 single points in our DFT code, with a search for lower electronic states (96 atoms): 29 s on one H100."]}